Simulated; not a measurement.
{"formula": "AgCu2TaS4", "space_group": "I-42m", "property": "electric field gradients and quadrupole couplings", "method": {"name": "r²SCAN", "program": "dft", "known_error": "In our tests on 74 crystals, 83 quadrupole couplings of various elements lay typically 10% from the measured ones, and within 25% four times in five, though small ones can be far off."}, "notes": ["The gradients are for atoms at rest. Vzz is the tensor's principal value of largest size. A coupling is the size of eQVzz/h, for the isotope's tabulated quadrupole moment Q (Stone, IAEA, INDC(NDS)-0833, 2021).", "Spin–orbit coupling is left out, which can move the gradients at and beside Ta. In our tests it moved some heavy elements' by next to nothing, and Bi's in Bi₂Se₃ by over half.", "The remaining notes are on the crystal's structure and ground state.", "r²SCAN puts Cu's and Ag's filled d levels too high, so such a compound's gap is typically 0.6 to 1.1 eV too narrow, and can close."], "structure": {"cell": {"a": 5.538, "c": 10.499}, "sites": [["Ag", "2a", 0, 0, 0], ["Cu", "4d", 0, 0.5, 0.25], ["Ta", "2b", 0, 0, 0.5], ["S", "8i", 0.2318, 0.2318, 0.3657]], "relaxed_in": "r²SCAN", "starting_structure": "a calculated one from the Alexandria database"}, "values": {"sites": {"Ag": {"Vzz_1e21_V_per_m2": 4.13, "asymmetry": 0.0}, "Cu": {"Vzz_1e21_V_per_m2": -0.43, "asymmetry": 0.0, "Vzz_axis": "along c", "isotope": "63Cu", "quadrupole_coupling_size_MHz": 2.27, "highest_NQR_line_MHz": 1.13}, "Ta": {"Vzz_1e21_V_per_m2": -12.3, "asymmetry": 0.0, "isotope": "181Ta", "quadrupole_coupling_size_MHz": 942, "highest_NQR_line_MHz": 202}, "S": {"Vzz_1e21_V_per_m2": -1.49, "asymmetry": 0.57, "isotope": "33S", "quadrupole_coupling_size_MHz": 2.5, "highest_NQR_line_MHz": 1.32}}}, "ground_state": {"method": "r²SCAN", "program": "dft", "energy_above_hull_meV_per_atom": 48, "magnetic_order": "none"}, "notes_on_the_results": {"notes": ["By Löwdin's projections, Cu's d orbitals hold 9.77 electrons, and dxy + dx²−y² − (dxz + dyz)/2 − dz² is −0.04, with z along the axis of Vzz. These counts move charge from anions to cations, so they compare only between sites with like neighbours, and to about 0.03 electron. A positive imbalance makes Vzz more positive, but uneven p orbitals, which aren't counted, often outweigh it."]}, "run_times": {"this_property": ["r²SCAN single point with electric field gradients (8 atoms, 245 k-points): 18 s on 4 vCPUs (Intel Xeon).", "r²SCAN single point (8 atoms, 245 k-points): 18 s on 4 vCPUs (Intel Xeon).", "Together these used 2.4 vCPU-minutes."]}}